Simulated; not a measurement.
{"formula": "Ba4Hf3S10", "space_group": "I4/mmm", "property": "electric field gradients and quadrupole couplings", "method": {"name": "r²SCAN+rVV10", "program": "dft", "known_error": "In our tests on 74 crystals, 83 quadrupole couplings of various elements lay typically 10% from the measured ones, and within 25% four times in five, though small ones can be far off."}, "notes": ["The gradients are for atoms at rest. Vzz is the tensor's principal value of largest size. A coupling is the size of eQVzz/h, for the isotope's tabulated quadrupole moment Q (Stone, IAEA, INDC(NDS)-0833, 2021). A site's number counts its element's sites in the structure's order.", "Spin–orbit coupling is left out, which can move the gradients at and beside Hf. In our tests it moved some heavy elements' by next to nothing, and Bi's in Bi₂Se₃ by over half."], "caution": "Some of these results are doubtful; see the notes after them.", "structure": {"cell": {"a": 4.962, "c": 35.46}, "sites": [["Ba", "4e", 0, 0, 0.2999], ["Ba", "4e", 0, 0, 0.4322], ["Hf", "2a", 0, 0, 0], ["Hf", "4e", 0, 0, 0.1425], ["S", "4c", 0, 0.5, 0], ["S", "4e", 0, 0, 0.0703], ["S", "4e", 0, 0, 0.2125], ["S", "8g", 0, 0.5, 0.1389]], "relaxed_in": "r²SCAN+rVV10", "starting_structure": "a calculated one from the Materials Project"}, "values": {"sites": {"Ba1": {"Vzz_1e21_V_per_m2": -5.33, "asymmetry": 0.0, "isotope": "137Ba", "quadrupole_coupling_size_MHz": 30.4, "highest_NQR_line_MHz": 15.2}, "Ba2": {"Vzz_1e21_V_per_m2": 1.26, "asymmetry": 0.0, "isotope": "137Ba", "quadrupole_coupling_size_MHz": 7.22, "highest_NQR_line_MHz": 3.61}, "Hf1": {"Vzz_1e21_V_per_m2": -1.19, "asymmetry": 0.0, "isotope": "177Hf", "quadrupole_coupling_size_MHz": 96.6, "highest_NQR_line_MHz": 20.7}, "Hf2": {"Vzz_1e21_V_per_m2": -3.22, "asymmetry": 0.0, "isotope": "177Hf", "quadrupole_coupling_size_MHz": 263, "highest_NQR_line_MHz": 56.3}, "S1": {"Vzz_1e21_V_per_m2": -1.03, "asymmetry": 0.98, "isotope": "33S", "quadrupole_coupling_size_MHz": 1.73, "highest_NQR_line_MHz": 0.993}, "S2": {"Vzz_1e21_V_per_m2": 1.64, "asymmetry": 0.0, "Vzz_axis": "along c (towards a neighbouring Hf)", "isotope": "33S", "quadrupole_coupling_size_MHz": 2.75, "highest_NQR_line_MHz": 1.38}, "S3": {"Vzz_1e21_V_per_m2": -1.26, "asymmetry": 0.0, "Vzz_axis": "along c (towards a neighbouring Hf)", "isotope": "33S", "quadrupole_coupling_size_MHz": 2.11, "highest_NQR_line_MHz": 1.05}, "S4": {"Vzz_1e21_V_per_m2": 1.35, "asymmetry": 0.99, "isotope": "33S", "quadrupole_coupling_size_MHz": 2.27, "highest_NQR_line_MHz": 1.31}}}, "ground_state": {"method": "r²SCAN+rVV10", "program": "dft", "energy_above_hull_meV_per_atom": 10, "magnetic_order": "none"}, "notes_on_the_results": {"notes": ["By Löwdin's projections, S2's p orbital along the axis of Vzz holds 1.55 electrons, and the two across it 1.62 each on average; S3's p orbital along the axis of Vzz holds 1.58 electrons, and the two across it 1.61 each on average; S4's p orbital along the axis of Vzz holds 1.54 electrons, and the two across it 1.61 each on average. These counts move charge from anions to cations, so they compare only between sites with like neighbours, and to about 0.03 electron. In our tests an imbalance of under 0.2 electron followed the gradient poorly.", "Where the asymmetry is near 1, Vzz's sign and axis say little.", "The remaining notes are on the crystal's structure and ground state.", "At its size, the gap in r²SCAN+rVV10 is typically 20 to 40% too narrow, by our tests, and can be under half the real one."]}, "run_times": {"this_property": ["r²SCAN+rVV10 single point with electric field gradients (17 atoms, 128 k-points): 39 s on 4 vCPUs (AMD EPYC).", "r²SCAN+rVV10 single point (17 atoms, 128 k-points): 50 s on 4 vCPUs (AMD EPYC).", "Together these used 5.9 vCPU-minutes."]}}